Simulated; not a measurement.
{"material": "amorphous ZrSiO₄", "defect": "Ge in place of Si", "method": "These results are calculated by density functional theory, in the hybrid HSE06 unless a key names another functional. The film is modelled by 6 periodic cells, with no surface, which were chosen from 8 for a low energy, a wide gap and few dangling bonds. First the learned potential PET-MAD-S 1.6 quenched them from the melt at about 70 K/ps, with springs to keep hot anions from pairing. r²SCAN then aged each by keeping whichever of over 100 local disturbances lowered it, and r²SCAN+rVV10 relaxed it to zero stress. Plain r²SCAN then relaxed its atoms once more. Each site is a random Si atom of a cell. The film only relaxes about the defect, and isn't melted or annealed with it, so an impurity that was there during growth may be bonded otherwise. Our plane-wave PAW DFT code relaxed each charge at fixed volume and spin, first in r²SCAN (500 eV) from distorted starts and from the neighbouring charges' structures, and then in HSE06 (450 eV) from the best of those, at Γ. Spin–orbit coupling and zero-point motion are left out. Charged cells have Kumagai and Oba's correction, and vertical levels that of Gake et al., both in our own code, with the film's dielectric constants from perturbation theory in r²SCAN, at Γ in one to three of its cells.", "known_error": "In our tests, mostly on vacancies, H and main-group guests in oxides and nitrides, a site's thermodynamic level in HSE06 moved by 0.05 eV in VASP at the same structures (root mean square), by 0.2 in a cell four times as large, and by 0.2 with 60% more starts, which moved a mean of six sites by 0.1. Most hardly moved, and a few by 1 eV or more. Those starts moved HSE06's vertical levels by 0.4 eV, and formation energies in both HSE06 and r²SCAN by 0.2, apart from two sites in Si₃N₄. Where we compared them, HSE06's gaps of such cells lay from about 1.5 eV under measured ones (SiO₂ and AlN) to about 1 over (Nb₂O₅), so whether a level near an edge is in a real film's gap isn't settled.", "check_against_measurements": "In HSE06, eleven vertical levels in amorphous oxides were 0.9 eV from measured absorption, photoemission and detrapping energies (root mean square), which misses our bar of 0.6, though an absorption also has the attraction that these leave out. The error in a change was 1.2 eV, against 2.1 for predicting none. HSE06's thermodynamic levels in two silicate glasses failed against redox potentials in melts: under 80% of pairs were in order, and changes were worse than predicting none. A melt compensates each charge and these cells don't, and the errors follow the defect's charge, by about 1 eV for each unit.", "definitions": "A level is the Fermi level at which two relaxed charges are equal in energy, whatever barrier lies between them. A vertical level keeps the atoms of its first charge, and has no attraction between electron and hole. Each method's edges are its own highest filled and lowest empty levels of the same cell with nothing added. They can be tail states, and they and the film's own traps can lie on the miscoordinated atoms that a fast quench leaves. U is the level at which a charge gains an electron less that at which it loses one. It is given only at sites where every carrier is on or beside the defect, and the spin on the Ge changes in both steps with no bond between anions made or broken, so its mean needn't be the difference of the mean levels. A carrier counts as spread if under about half of it lies in a sphere of 15 atoms' volume. So small a cell can't hold a shallow, hydrogen-like state. A state with no unpaired electron is spin-restricted. Each method has its own state of each charge, which is the lowest that it found, except that one with a spread carrier has to be 0.7 eV lower to count, and one with a carrier trapped elsewhere 0.5 eV. Charges that weren't tried can be lower, as the film itself can trap further carriers. A bond is any contact within 0.45 Å of the covalent radii's sum that no third atom bridges at over 80°. Formation energies have the Fermi level at the method's own valence edge, and exchange atoms with Ge and Si. They leave out what the glass itself gained, where undoing the defect shows a gain. If the Ge held all the change, its formal valence would be the charge plus 4. An atom's spin or share is that in its Voronoi cell.", "charges_tried": ["+1", "0", "−1", "−2"], "site": "1 of 6", "place_angstrom": [3.42, 10.78, 2.12], "bonds_of_the_Si_that_was_there_in_r2scan": "O at 1.56, O at 1.64, O at 1.65, O at 1.67 Å", "the_host_cells_atoms_by_number_of_bonds_in_r2scan": {"O": {"2": 33, "3": 36, "4": 3}, "Si": {"4": 18}, "Zr": {"5": 2, "6": 8, "7": 8}}, "structure_before_relaxing_made_from_the_r2scan_host": {"lattice_angstrom": [[11.084, 0.265, -0.068], [0.266, 10.973, -0.042], [-0.077, -0.032, 11.637]], "positions_angstrom": {"O1": [9.82, 7.13, 3.69], "O2": [6.81, 10.39, -0.11], "O3": [0.65, 6.3, 7.88], "O4": [3.04, 5.74, 3.39], "O5": [5.1, 5.88, 1.93], "O6": [3.77, 9.4, 2.96], "O7": [9.84, 10.8, 1.28], "O8": [6.15, 8.23, 4.03], "O9": [10.54, 1.87, 10.4], "O10": [9.14, 4.56, 3.2], "O11": [3.61, 0.54, 6.44], "O12": [2.41, 5.33, 5.92], "O13": [9.44, 2.36, 5.81], "O14": [3.63, 9.75, 8.67], "O15": [0.62, 1.64, 1.38], "O16": [1.26, 1.11, 7.42], "O17": [5.19, 9.36, 6.3], "O18": [3.4, 1.99, 8.78], "O19": [8.19, 1.02, 10.53], "O20": [6.31, 7.93, 1.06], "O21": [9.7, 0.48, 8.25], "O22": [0.41, 2.14, 4.1], "O23": [9.75, 4.09, 0.67], "O24": [5.47, 8.5, 10.26], "O25": [9.22, 1.44, 3.34], "O26": [6.6, 11.03, 8.93], "O27": [5.15, 2.72, 3.49], "O28": [2.81, 7.47, 1.52], "O29": [5.91, 5.91, 10.99], "O30": [4.7, 3.52, 0.77], "O31": [2.58, 11.62, 3.25], "O32": [2.23, 10.15, 1.15], "O33": [3.21, 5.61, 11.14], "O34": [-0.2, 10.83, 5.17], "O35": [10.44, 7.26, 10.0], "O36": [5.66, 1.77, 10.92], "O37": [8.77, 8.61, 8.5], "O38": [7.02, 0.33, 2.56], "O39": [8.23, 7.01, 6.43], "O40": [6.8, 1.05, 5.56], "O41": [7.72, 5.67, 1.35], "O42": [0.64, 8.27, 0.5], "O43": [2.64, 7.86, 10.18], "O44": [11.5, 5.07, 9.98], "O45": [0.98, 8.96, 3.02], "O46": [5.12, 11.03, 4.19], "O47": [3.79, 7.74, 5.06], "O48": [10.28, 8.83, 6.35], "O49": [7.5, 3.05, 1.66], "O50": [4.28, 0.6, 1.42], "O51": [0.59, 4.91, 3.74], "O52": [8.47, 2.7, 8.61], "O53": [1.67, 10.47, 10.31], "O54": [1.19, 5.09, 0.95], "O55": [7.66, 9.38, 6.22], "O56": [7.71, 4.5, 6.45], "O57": [4.53, 4.56, 9.02], "O58": [5.95, 7.52, 7.99], "O59": [5.62, 3.04, 6.74], "O60": [8.12, 8.2, 10.94], "O61": [3.11, 2.89, 6.31], "O62": [2.38, 3.17, 2.58], "O63": [5.27, 5.6, 5.72], "O64": [3.52, 6.6, 7.83], "O65": [8.94, 9.84, 3.62], "O66": [9.41, 5.48, 8.22], "O67": [10.05, 5.34, 5.6], "O68": [1.21, 8.91, 8.28], "O69": [1.12, 7.1, 4.92], "O70": [1.86, 9.39, 5.95], "O71": [2.33, 3.05, 11.3], "O72": [10.15, 9.88, 10.37], "Si73": [9.38, 8.56, 10.0], "Si74": [1.81, 5.68, 4.46], "Si75": [9.24, 1.53, 9.41], "Si76": [8.89, 5.51, 6.68], "Si77": [2.78, 1.64, 7.34], "Si78": [8.79, 8.51, 6.91], "Si79": [10.12, 5.56, 3.99], "Si80": [6.32, 6.26, 0.89], "Si81": [6.64, 0.58, 10.47], "Si82": [10.74, 6.03, 8.91], "Si83": [1.71, 8.65, 1.64], "Si84": [10.19, 1.62, 4.61], "Si85": [8.52, 4.29, 1.71], "Si86": [2.29, 9.29, 9.44], "Si87": [1.38, 1.95, 2.82], "Si88": [8.92, 11.12, 2.53], "Si89": [6.65, 8.75, 11.36], "Zr90": [0.4, 3.31, -0.05], "Zr91": [5.95, 7.39, 5.97], "Zr92": [6.93, 10.21, 4.43], "Zr93": [1.34, 6.52, 11.27], "Zr94": [3.6, 9.84, 5.12], "Zr95": [5.77, 2.05, 1.76], "Zr96": [4.45, 6.58, 9.76], "Zr97": [10.69, 8.82, 4.27], "Zr98": [4.88, 1.88, 5.24], "Zr99": [4.35, 7.42, 3.09], "Zr100": [1.96, 7.36, 6.81], "Zr101": [3.2, 4.63, 1.51], "Zr102": [4.08, 3.05, 10.37], "Zr103": [0.37, 10.51, 7.14], "Zr104": [11.0, 0.06, 11.61], "Zr105": [4.13, 4.61, 6.97], "Zr106": [7.69, 2.56, 6.78], "Zr107": [5.52, 9.49, 8.31], "Ge108": [3.42, 10.78, 2.12]}}, "gap_in_hse06_ev": 5.65, "gap_in_r2scan_ev": 4.43, "levels": [{"charges": "+1/0", "above_valence_edge_in_hse06_ev": 1.23, "below_conduction_edge_in_hse06_ev": 4.42, "above_valence_edge_in_r2scan_ev": 0.47, "notes_on_hse06": ["Here a carrier lies mainly on the film's atoms beyond the defect's first neighbours at charge +1, in a trap that the film has anyway or that the defect made."]}, {"charges": "0/−1", "above_valence_edge_in_hse06_ev": 5.03, "below_conduction_edge_in_hse06_ev": 0.62, "above_valence_edge_in_r2scan_ev": 4.01}, {"charges": "−1/−2", "above_valence_edge_in_hse06_ev": 3.0, "below_conduction_edge_in_hse06_ev": 2.65, "above_valence_edge_in_r2scan_ev": 2.17}, {"charges": "0/−2", "above_valence_edge_in_hse06_ev": 4.02, "below_conduction_edge_in_hse06_ev": 1.63, "above_valence_edge_in_r2scan_ev": 3.09}], "vertical_levels": [{"from_charge": "−1", "to_charge": "0", "above_valence_edge_in_hse06_ev": 1.02, "below_conduction_edge_in_hse06_ev": 4.63}, {"from_charge": "−1", "to_charge": "−2", "above_valence_edge_in_hse06_ev": 4.72, "below_conduction_edge_in_hse06_ev": 0.93}, {"from_charge": "−2", "to_charge": "−1", "above_valence_edge_in_hse06_ev": 1.49, "below_conduction_edge_in_hse06_ev": 4.16}], "u_by_charge_in_hse06_ev": {"−1": -2.03}, "gained_by_the_glass_itself_in_r2scan_ev": 0.02, "states_in_hse06": [{"charge": "+1", "unpaired_electrons": 1, "carriers": "some trapped elsewhere in the film", "lowest_of_the_charges_tried_at_fermi_levels": "below 1.23 eV", "formation_energy_in_r2scan_ev": 3.26, "correction_included_in_hse06_ev": 0.21, "bonds_of_the_added_Ge": "O at 1.68, O at 1.76, O at 1.77, O at 1.80 Å", "atoms_with_most_spin": [{"atom": "O71", "spin": 0.91, "from_the_added_atom_angstrom": 4.3, "bonds": "Zr at 2.13, Zr at 2.24 Å"}], "other_minima": [{"uncorrected_energy_over_this_in_hse06_ev": 0.18, "unpaired_electrons": 1}, {"uncorrected_energy_over_this_in_hse06_ev": 0.5, "unpaired_electrons": 1}, {"uncorrected_energy_over_this_in_hse06_ev": 1.17, "unpaired_electrons": 1, "carriers": "on or beside the defect"}], "unpaired_electrons_tried_in_either_method": [1], "starts": {"HSE06": 4, "r²SCAN": 11}, "largest_force_ev_per_angstrom": 0.023, "relaxed_positions_of_atoms_that_moved_over_0.15_angstrom": {"O1": [9.6, 7.11, 3.99], "O2": [6.58, 10.56, -0.22], "O3": [0.77, 6.29, 8.16], "O6": [3.56, 9.3, 3.08], "O11": [3.77, 0.62, 6.42], "O13": [9.27, 2.2, 5.89], "O15": [0.79, 1.87, 1.57], "O16": [1.38, 1.13, 7.28], "O17": [5.43, 9.5, 6.17], "O18": [3.41, 2.54, 8.44], "O19": [8.24, 0.83, 10.48], "O20": [6.21, 8.03, 0.99], "O21": [9.96, 0.55, 8.34], "O22": [0.26, 2.15, 4.3], "O24": [5.62, 8.54, 10.09], "O26": [6.51, 11.26, 8.79], "O27": [5.04, 2.84, 3.14], "O30": [4.49, 3.42, 0.63], "O31": [2.41, 11.55, 3.45], "O32": [1.9, 10.02, 1.21], "O33": [3.39, 5.3, 10.48], "O35": [9.89, 7.19, 9.71], "O36": [5.79, 1.99, 10.82], "O37": [8.52, 9.01, 8.48], "O39": [8.51, 6.85, 6.93], "O42": [0.7, 7.81, 0.34], "O43": [2.9, 7.81, 10.19], "O44": [11.5, 5.3, 10.38], "O45": [0.69, 8.57, 2.91], "O46": [5.07, 11.03, 4.02], "O47": [3.91, 7.78, 5.16], "O48": [10.35, 8.82, 6.51], "O49": [7.43, 3.14, 1.54], "O50": [4.16, 0.64, 1.32], "O51": [0.48, 5.04, 3.7], "O52": [8.35, 2.57, 8.66], "O53": [1.82, 10.41, 10.37], "O54": [1.9, 4.64, 0.97], "O55": [7.8, 8.97, 5.9], "O56": [7.76, 4.43, 6.66], "O57": [5.06, 4.64, 8.72], "O58": [5.88, 7.58, 7.84], "O59": [5.61, 3.03, 6.45], "O60": [8.1, 8.5, 11.03], "O61": [3.16, 2.89, 5.93], "O62": [2.41, 3.13, 3.22], "O66": [9.81, 4.97, 8.29], "O67": [10.05, 5.14, 5.65], "O71": [2.28, 2.72, 10.79], "O72": [10.31, 9.75, 10.33], "Si73": [9.25, 8.63, 9.92], "Si76": [9.05, 5.3, 6.9], "Si77": [2.83, 1.79, 7.12], "Si79": [10.0, 5.54, 4.08], "Si81": [6.64, 0.69, 10.33], "Si82": [10.76, 5.99, 9.09], "Si83": [1.52, 8.42, 1.57], "Si84": [10.07, 1.53, 4.69], "Si86": [2.44, 9.24, 9.49], "Si87": [1.32, 1.97, 3.12], "Si89": [6.58, 8.9, 11.34], "Zr90": [0.44, 3.34, 0.15], "Zr93": [1.89, 6.27, 11.38], "Zr95": [5.82, 1.94, 1.43], "Zr96": [4.72, 6.62, 9.47], "Zr97": [10.55, 8.79, 4.35], "Zr98": [4.86, 1.89, 4.99], "Zr101": [3.64, 4.23, 2.21], "Zr102": [4.2, 3.41, 10.16], "Zr107": [5.59, 9.59, 8.21], "Ge108": [3.26, 10.76, 2.13]}}, {"charge": "0", "unpaired_electrons": 0, "lowest_of_the_charges_tried_at_fermi_levels": "above 1.23 eV and below 4.02 eV", "formation_energy_in_r2scan_ev": 3.73, "bonds_of_the_added_Ge": "O at 1.67, O at 1.76, O at 1.77, O at 1.78 Å", "unpaired_electrons_tried_in_either_method": [0], "starts": {"HSE06": 2, "r²SCAN": 16}, "largest_force_ev_per_angstrom": 0.014, "relaxed_positions_of_atoms_that_moved_over_0.15_angstrom": {"O3": [0.77, 6.33, 8.04], "O6": [3.7, 9.29, 3.09], "O8": [6.05, 8.19, 4.25], "O14": [3.78, 9.97, 8.96], "O17": [4.86, 9.2, 6.59], "O18": [3.33, 2.52, 8.45], "O28": [2.93, 7.36, 1.55], "O32": [2.12, 9.99, 1.14], "O33": [3.27, 5.43, 10.99], "O42": [0.73, 7.97, 0.43], "O45": [0.94, 8.7, 2.96], "O47": [3.68, 7.66, 5.14], "O48": [10.13, 8.9, 6.4], "O50": [4.37, 0.55, 1.31], "O54": [1.29, 5.06, 0.83], "O55": [7.46, 9.44, 6.37], "O57": [4.73, 4.65, 8.98], "O58": [5.99, 7.49, 8.16], "O61": [3.12, 2.84, 5.96], "O64": [3.68, 6.61, 7.71], "O68": [1.46, 8.99, 8.19], "O69": [1.06, 7.02, 5.03], "O70": [1.72, 9.34, 5.8], "O71": [2.25, 2.89, 11.05], "Si77": [2.74, 1.75, 7.15], "Si78": [8.66, 8.55, 6.97], "Si83": [1.72, 8.44, 1.6], "Zr91": [5.65, 7.3, 6.17], "Zr93": [1.42, 6.4, 11.05], "Zr96": [4.62, 6.6, 9.69], "Zr102": [4.02, 3.24, 10.36], "Zr105": [4.1, 4.44, 7.0]}}, {"charge": "−1", "unpaired_electrons": 1, "carriers": "on or beside the defect", "formation_energy_in_r2scan_ev": 7.74, "correction_included_in_hse06_ev": 0.03, "bonds_of_the_added_Ge": "O at 1.70, O at 1.82, O at 1.88 Å", "atoms_with_most_spin": [{"atom": "Ge108", "spin": 0.54}, {"atom": "O50", "spin": 0.17, "from_the_added_atom_angstrom": 1.7, "bonds": "Ge at 1.70, Zr at 2.12 Å"}], "unpaired_electrons_tried_in_either_method": [1], "starts": {"HSE06": 2, "r²SCAN": 18}, "largest_force_ev_per_angstrom": 0.026, "relaxed_positions_of_atoms_that_moved_over_0.15_angstrom": {"O1": [9.61, 7.14, 3.97], "O2": [6.54, 10.51, -0.28], "O3": [0.91, 6.38, 8.24], "O4": [2.97, 5.75, 3.53], "O6": [3.87, 9.31, 2.81], "O8": [6.07, 8.07, 4.1], "O9": [10.51, 1.88, 10.56], "O11": [3.67, 0.65, 6.26], "O12": [2.28, 5.33, 6.02], "O13": [9.31, 2.3, 5.86], "O14": [3.83, 9.83, 8.74], "O15": [0.81, 1.59, 1.48], "O16": [1.31, 1.23, 7.15], "O17": [5.19, 9.48, 6.19], "O18": [3.38, 2.67, 8.2], "O19": [8.19, 0.83, 10.49], "O21": [9.95, 0.53, 8.37], "O22": [0.22, 2.08, 4.11], "O23": [9.92, 4.13, 0.77], "O24": [5.68, 8.48, 10.08], "O25": [9.03, 1.41, 3.4], "O26": [6.54, 11.27, 8.73], "O27": [5.12, 2.87, 3.15], "O30": [4.54, 3.5, 0.63], "O31": [2.37, 11.33, 3.66], "O32": [1.88, 9.93, 1.25], "O33": [3.37, 5.34, 10.46], "O34": [-0.34, 10.77, 5.2], "O35": [9.99, 7.22, 9.76], "O36": [5.71, 1.94, 10.8], "O37": [8.6, 9.06, 8.63], "O38": [7.0, 0.39, 2.25], "O39": [8.66, 6.92, 7.01], "O41": [7.79, 5.76, 1.24], "O42": [0.6, 7.68, 0.48], "O43": [2.9, 7.84, 10.18], "O44": [11.55, 5.29, 10.39], "O45": [0.75, 8.57, 3.03], "O46": [5.19, 11.0, 4.06], "O47": [3.63, 7.85, 4.97], "O48": [10.34, 8.9, 6.55], "O49": [7.49, 3.17, 1.46], "O50": [4.09, 0.85, 1.38], "O51": [0.49, 5.03, 3.73], "O52": [8.4, 2.55, 8.67], "O53": [1.9, 10.45, 10.46], "O54": [1.93, 4.69, 1.02], "O55": [7.73, 9.2, 6.21], "O56": [7.76, 4.49, 6.78], "O57": [4.94, 4.7, 8.68], "O58": [6.05, 7.57, 7.89], "O59": [5.63, 3.01, 6.45], "O60": [8.17, 8.49, 11.13], "O61": [3.16, 2.93, 5.73], "O62": [2.43, 2.88, 3.01], "O63": [5.15, 5.5, 5.49], "O64": [3.75, 6.79, 7.5], "O65": [8.78, 9.83, 3.57], "O66": [9.92, 5.02, 8.27], "O67": [9.99, 5.16, 5.63], "O68": [1.42, 9.03, 8.33], "O69": [0.97, 7.11, 5.1], "O71": [2.2, 2.77, 10.69], "O72": [10.39, 9.79, 10.47], "Si74": [1.69, 5.72, 4.57], "Si76": [9.07, 5.36, 6.93], "Si77": [2.77, 1.85, 6.93], "Si78": [8.85, 8.51, 7.12], "Si81": [6.6, 0.68, 10.31], "Si82": [10.85, 6.03, 9.1], "Si83": [1.48, 8.37, 1.63], "Si84": [10.03, 1.56, 4.64], "Si86": [2.5, 9.31, 9.52], "Si87": [1.39, 1.66, 3.06], "Zr90": [0.63, 3.27, 0.13], "Zr91": [5.45, 7.35, 5.98], "Zr92": [6.87, 10.06, 4.57], "Zr93": [1.87, 6.27, 11.42], "Zr94": [3.43, 10.04, 4.83], "Zr95": [5.87, 2.0, 1.4], "Zr96": [4.74, 6.61, 9.46], "Zr97": [10.54, 8.82, 4.4], "Zr98": [4.93, 1.86, 4.95], "Zr101": [3.63, 4.16, 2.25], "Zr102": [3.96, 3.36, 10.2], "Zr105": [4.12, 4.48, 6.83], "Zr107": [5.66, 9.58, 8.16], "Ge108": [3.73, 10.24, 1.25]}}, {"charge": "−2", "unpaired_electrons": 0, "carriers": "on or beside the defect", "lowest_of_the_charges_tried_at_fermi_levels": "above 4.02 eV", "formation_energy_in_r2scan_ev": 9.91, "correction_included_in_hse06_ev": 0.3, "bonds_of_the_added_Ge": "O at 1.77, O at 2.03, O at 2.15 Å", "unpaired_electrons_tried_in_either_method": [0, 2], "starts": {"HSE06": 1, "r²SCAN": 34}, "largest_force_ev_per_angstrom": 0.042, "relaxed_positions_of_atoms_that_moved_over_0.15_angstrom": {"O1": [9.63, 7.14, 3.96], "O2": [6.61, 10.52, -0.26], "O3": [0.92, 6.37, 8.21], "O4": [2.95, 5.75, 3.52], "O6": [3.81, 9.3, 2.83], "O8": [6.06, 8.1, 4.1], "O11": [3.66, 0.65, 6.26], "O12": [2.29, 5.31, 6.02], "O14": [3.85, 9.84, 8.76], "O15": [0.8, 1.61, 1.48], "O16": [1.31, 1.24, 7.16], "O18": [3.38, 2.67, 8.21], "O19": [8.21, 0.86, 10.48], "O21": [9.95, 0.53, 8.36], "O22": [0.21, 2.11, 4.09], "O23": [9.91, 4.12, 0.78], "O24": [5.7, 8.48, 10.08], "O25": [9.04, 1.4, 3.4], "O26": [6.56, 11.27, 8.74], "O27": [5.11, 2.88, 3.17], "O30": [4.55, 3.5, 0.64], "O31": [2.33, 11.35, 3.7], "O32": [1.78, 9.93, 1.21], "O33": [3.38, 5.34, 10.46], "O35": [10.01, 7.23, 9.73], "O36": [5.71, 1.93, 10.8], "O37": [8.58, 9.06, 8.62], "O38": [6.98, 0.31, 2.38], "O39": [8.64, 6.93, 6.99], "O42": [0.58, 7.63, 0.5], "O43": [2.88, 7.83, 10.16], "O44": [11.55, 5.29, 10.37], "O45": [0.77, 8.53, 3.03], "O47": [3.62, 7.82, 5.0], "O48": [10.3, 8.92, 6.55], "O49": [7.5, 3.11, 1.48], "O50": [4.17, 0.8, 1.43], "O51": [0.48, 5.01, 3.73], "O52": [8.41, 2.56, 8.65], "O53": [1.86, 10.47, 10.4], "O54": [1.93, 4.67, 1.02], "O55": [7.69, 9.2, 6.21], "O56": [7.75, 4.5, 6.78], "O57": [4.95, 4.7, 8.7], "O58": [6.05, 7.56, 7.89], "O59": [5.63, 3.01, 6.47], "O60": [8.18, 8.46, 11.12], "O61": [3.16, 2.93, 5.74], "O62": [2.43, 2.88, 3.01], "O63": [5.17, 5.5, 5.5], "O64": [3.75, 6.76, 7.51], "O66": [9.91, 5.03, 8.26], "O67": [9.98, 5.15, 5.62], "O68": [1.45, 9.02, 8.29], "O69": [0.95, 7.07, 5.12], "O71": [2.21, 2.76, 10.7], "O72": [10.39, 9.78, 10.46], "Si74": [1.68, 5.69, 4.57], "Si76": [9.06, 5.37, 6.92], "Si77": [2.78, 1.85, 6.94], "Si78": [8.83, 8.52, 7.11], "Si81": [6.62, 0.69, 10.31], "Si82": [10.86, 6.03, 9.08], "Si83": [1.46, 8.39, 1.61], "Si84": [10.04, 1.58, 4.64], "Si86": [2.51, 9.31, 9.52], "Si87": [1.38, 1.67, 3.06], "Zr90": [0.62, 3.27, 0.12], "Zr91": [5.45, 7.36, 5.98], "Zr92": [6.88, 10.08, 4.51], "Zr93": [1.87, 6.27, 11.43], "Zr94": [3.41, 10.03, 4.78], "Zr95": [5.81, 1.94, 1.43], "Zr96": [4.74, 6.62, 9.47], "Zr97": [10.58, 8.82, 4.41], "Zr98": [4.92, 1.86, 4.96], "Zr101": [3.63, 4.17, 2.26], "Zr102": [3.97, 3.36, 10.21], "Zr105": [4.13, 4.49, 6.84], "Zr107": [5.67, 9.57, 8.15], "Ge108": [3.91, 10.14, 0.99]}}]}